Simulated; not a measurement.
{"formula": "WO3", "space_group": "P4/ncc", "property": "Raman spectrum", "method": {"name": "harmonic modes at Γ, from force constants, Born charges and Raman tensors by perturbation theory in r²SCAN, with Placzek's formula for a powder's areas at 532 nm and 300 K, off resonance", "program": "The DFT code, with our own scripts for the modes, their symmetries and their areas", "known_error": "In our tests on 40 insulators, half of 110 measured Raman lines were met within 1.4%, and nine in ten within 7%; none of those crystals had an imaginary mode at Γ."}, "notes": ["Strongest means of largest area. Widths aren't calculated, and a narrow line may stand taller.", "A mode whose frequency is imaginary or zero has no Raman strength.", "Only a few kinds of bond are examined in naming a mode's motion, so it may also stretch others.", "A negative frequency is an imaginary one.", "The values leave out spin–orbit coupling.", "The remaining notes are on the crystal's structure and ground state.", "The gap in r²SCAN is typically 20 to 30% too narrow, by our tests."], "caution": "Some of these results are doubtful; see the notes after them.", "values": {"lines_allowed_by_symmetry": 13, "strongest_line_cm-1": null, "strongest_line_percent_of_area": null, "strongest_line_efficiency_1e-9_per_cm_per_sr": null, "total_efficiency_1e-9_per_cm_per_sr": null, "lines": [{"frequency_cm-1": -106, "symmetry": "Eg", "area_percent_of_strongest": null, "kinetic_energy_and_motion": "O 51%, W 49%"}, {"frequency_cm-1": 32, "symmetry": "Eg", "area_percent_of_strongest": null, "kinetic_energy_and_motion": "O 66%, W 34%"}, {"frequency_cm-1": 97, "symmetry": "Eg", "area_percent_of_strongest": null, "kinetic_energy_and_motion": "O 66%, W 34%"}, {"frequency_cm-1": 134, "symmetry": "A1g", "area_percent_of_strongest": null, "kinetic_energy_and_motion": "W 81%, O 19%"}, {"frequency_cm-1": 213, "symmetry": "A1g", "area_percent_of_strongest": null, "kinetic_energy_and_motion": "O 86%"}, {"frequency_cm-1": 250, "symmetry": "B1g", "area_percent_of_strongest": null, "kinetic_energy_and_motion": "O 100%"}, {"frequency_cm-1": 257, "symmetry": "Eg", "area_percent_of_strongest": null, "kinetic_energy_and_motion": "O 68%, W 32%"}, {"frequency_cm-1": 377, "symmetry": "Eg", "area_percent_of_strongest": null, "kinetic_energy_and_motion": "W 51%, O 49%"}, {"frequency_cm-1": 421, "symmetry": "Eg", "area_percent_of_strongest": null, "kinetic_energy_and_motion": "O 99%"}, {"frequency_cm-1": 475, "symmetry": "B2g", "area_percent_of_strongest": null, "kinetic_energy_and_motion": "O 100%"}, {"frequency_cm-1": 573, "symmetry": "Eg", "area_percent_of_strongest": null, "kinetic_energy_and_motion": "O 100%; stretches W–O"}, {"frequency_cm-1": 598, "symmetry": "B1g", "area_percent_of_strongest": null, "kinetic_energy_and_motion": "O 100%; stretches W–O"}, {"frequency_cm-1": 835, "symmetry": "A1g", "area_percent_of_strongest": null, "kinetic_energy_and_motion": "O 95%; stretches W–O"}], "optical_modes_by_where_symmetry_allows_them": {"Raman": "3A1g + 2B1g + B2g + 7Eg", "infrared": "3A2u + 6Eu", "neither Raman nor infrared": "3A1u + 4A2g + 2B1u + B2u"}, "mean_electronic_permittivity": 5.89}, "measured": ["Measured on WO3 (P21/c): electronic permittivity 5 (300 K)."], "structure": {"origin_choice": 2, "cell": {"a": 5.221, "c": 7.947}, "sites": [["W", "4c", 0.25, 0.25, 0.2141], ["O", "4c", 0.25, 0.25, 0.4953], ["O", "8f", 0.0441, 0.9559, 0.25]], "relaxed_in": "r²SCAN", "starting_structure": "a calculated one from the Materials Project"}, "ground_state": {"method": "r²SCAN", "program": "dft", "energy_above_hull_meV_per_atom": 5, "magnetic_order": "none"}, "notes_on_the_results": {"notes": ["Its lines under 50 cm⁻¹ aren't counted among the strongest, in the shares or in the efficiencies. They lie close to the laser's own line, and their areas go nearly as the inverse square of an unsure frequency. As calculated, and in percent of the strongest line above 50 cm⁻¹, the area is 1 at 32 cm⁻¹.", "By the unsettled areas, the line of largest area above 50 cm⁻¹, at 835 cm⁻¹ and of symmetry A1g, has an efficiency of 2845 × 10⁻⁹ per cm and steradian, and 72% of the area of all the lines above 50 cm⁻¹. Together, they have 3960 × 10⁻⁹ per cm and steradian.", "No strongest line or area counts as a value, since the structure is unstable as calculated.", "In the vibration at 835 cm⁻¹, with the largest move of an atom taken as 0.1 Å, the first-order changes of length include 0.00 to +0.11 Å for W–O (1.74 to 1.90 Å long, and changing most at 1.74).", "With a least direct gap of only 1.54 eV in r²SCAN, the Raman strengths are rough, and in our test a gap of 1.2 eV gave ZnO the wrong strongest line. They grow fast as a gap narrows, so any error in the gap shows in them, and a laser of 2.33 eV that is near the real gap, or above it, gives other strengths, by resonance.", "An imaginary frequency means that in r²SCAN the crystal would distort along that vibration. Moving the atoms along the vibration at 128i cm⁻¹ would lower the space group to Aea2 or Pna2_1, or further, depending on how its components are combined.", "An imaginary mode, Eu at 128i cm⁻¹, isn't Raman-active, and so isn't among the lines.", "Its harmonic spectrum, by frozen waves, has a mode of 124i cm⁻¹ at Γ, so the crystal may distort at 0 K, and all of this is for the undistorted structure.", "The remaining notes are on the crystal's structure and ground state.", "The crystal lies 5 meV per atom above another structure of this formula, a measured one (COD 2106293) in space group P-1."]}, "run_times": {"this_property": ["r²SCAN DFPT Γ-point phonons, permittivity and Born charges with their ground state (16 atoms, 64 k-points, 216-point k-mesh for the density and further k-points of its own for the field's response): 74 s on 16 vCPUs (AMD EPYC).", "r²SCAN DFPT Raman tensors and χ⁽²⁾ with their ground state (16 atoms, 75 k-points, 486-point k-mesh for the density and further k-points of its own for the field's response): 4.3 min on 16 vCPUs (AMD EPYC).", "Together these used 89 vCPU-minutes."]}}